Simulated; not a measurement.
{"material": "amorphous Zr₅₃Si₄₇ oxide", "nominal_atomic_percent": {"O": 66.67, "Si": 15.67, "Zr": 17.67}, "how_its_cells_were_made": "The learned potential PET-MAD-S 1.6 cooled 6 melts of about 102 atoms (starting temperature 4000 to 4300 K) at 88 to 95 K/ps, with its pressure corrected to DFT's, to 45% of their starting temperature, and then to 300 K in a few ps. VASP, in r²SCAN+rVV10 without spin, then relaxed each glass's atoms and volume at 0 K. Springs kept the hot anions from pairing. So fast a quench leaves more disorder than a real glass has, and the composition may really crystallise or unmix.", "cell": "Number 3 of 6. One cell's values scatter about the glass's.", "atoms_in_the_cell": {"O": 68, "Si": 16, "Zr": 18}, "structure": {"method": "A learned potential's quench, last relaxed in r²SCAN+rVV10 by our DFT code.", "cubic_cell_side_angstrom": 11.251, "positions_angstrom": {"O": [[8.18, 6.09, 4.08], [2.66, 8.14, 2.07], [4.48, 6.5, 3.09], [2.1, 5.84, 0.3], [1.19, 8.83, 0.03], [10.96, 7.35, 5.38], [5.78, 6.21, 5.38], [3.3, 3.69, 9.6], [9.03, 1.84, 8.26], [2.69, 10.64, 1.37], [8.24, 4.27, 8.74], [4.83, 4.3, 6.8], [3.9, 8.76, 11.17], [0.21, 4.25, 9.61], [7.27, 6.65, 8.87], [7.05, 3.62, 4.58], [7.17, 0.04, 3.56], [5.81, 9.29, 4.66], [10.85, 4.84, 4.19], [2.06, 9.94, 3.84], [2.22, 7.38, 4.54], [5.61, 4.82, 9.1], [2.28, 1.26, 3.21], [3.55, 6.76, 6.62], [0.2, 1.27, 9.99], [3.26, 9.37, 8.75], [6.81, 2.58, 7.31], [3.6, 10.46, 6.48], [9.96, 10.03, 1.05], [3.91, 1.99, 6.73], [9.54, 2.91, 0.42], [2.28, 5.05, 2.94], [9.51, 1.36, 2.54], [6.17, 8.1, 7.06], [6.03, 2.35, 10.04], [8.6, 8.35, 6.49], [6.4, 4.87, 2.41], [1.87, 6.25, 8.81], [1.26, 3.56, 1.3], [4.47, 11.1, 3.28], [9.15, 3.8, 6.35], [1.81, 5.04, 5.77], [7.31, 4.88, 11.1], [7.58, 9.61, 1.2], [4.25, 2.83, 1.32], [11.08, 5.75, 7.51], [8.17, 0.15, 10.59], [5.95, 9.25, 9.54], [5.57, 0.63, 5.51], [10.34, 10.47, 7.6], [7.22, 2.29, 1.54], [1.71, 0.12, 7.96], [8.84, 3.98, 2.69], [8.96, 8.84, 10.23], [10.77, 6.77, 10.04], [4.43, 7.13, 9.22], [7.57, 10.59, 7.83], [0.19, 8.23, 2.89], [5.19, 0.65, 8.29], [11.24, 6.01, 1.67], [10.06, 10.43, 4.57], [0.29, 2.38, 6.69], [8.16, 8.63, 3.49], [4.12, 3.69, 4.2], [9.09, 7.31, 1.58], [4.8, 5.48, 0.56], [6.41, 7.4, 1.67], [1.34, 8.96, 6.89]], "Si": [[8.79, 2.6, 1.82], [1.74, 8.4, 3.38], [7.77, 8.16, 1.97], [2.42, 10.02, 7.54], [4.53, 0.48, 6.81], [8.67, 10.05, 0.03], [2.59, 9.12, 0.78], [1.38, 5.22, 1.6], [7.63, 4.66, 3.51], [7.2, 5.2, 9.55], [5.78, 10.82, 4.19], [4.44, 8.72, 9.64], [8.36, 3.18, 7.57], [0.32, 5.76, 9.09], [2.88, 11.04, 2.95], [5.45, 6.12, 1.91]], "Zr": [[10.73, 7.92, 0.41], [11.13, 4.17, 6.04], [4.73, 2.91, 8.51], [11.15, 0.96, 8.04], [7.61, 8.71, 8.44], [7.02, 7.82, 5.18], [1.5, 6.86, 6.61], [10.39, 9.25, 6.08], [0.07, 2.88, 10.98], [3.61, 5.76, 4.7], [2.93, 3.04, 2.66], [9.01, 10.74, 2.98], [5.48, 2.94, 5.49], [7.26, 0.85, 8.94], [3.46, 5.58, 10.18], [10.26, 6.55, 3.54], [5.33, 6.31, 7.43], [6.02, 3.42, 0.53]]}}, "density": {"method": "The volume that VASP's r²SCAN+rVV10 gave after the learned potential's quench.", "known_error": "It was 4% from the measured density (root mean square) in 45 oxide glasses and dense films.", "g_per_cm3": 3.71}, "thermal_conductivity": {"method": "Calculated by the harmonic theory of Allen and Feldman, in r²SCAN+rVV10 without spin, by our plane-wave PAW DFT code. That relaxed the cell's atoms again at its volume, to 0.003 eV/Å, and found its force constants by perturbation theory, at 500 eV and Γ. They were interpolated to 4×4×4 wavevectors, with the long-ranged forces of the Born charges. A mode's diffusivity sums its couplings to the others by the heat flux, and we gave that sum's delta function a Gaussian's standard deviation of 1.3 meV, which is four spacings of the lower half of the modes. The modes have Bose–Einstein statistics, and the structure is frozen at every temperature. Anharmonicity, the long free paths of sound waves, any electrons' heat and a film's interfaces are left out.", "known_error": "It usually reads low, and it failed its check on films. For about 55 bulk oxide glasses at room temperature, it gave a median 0.8 of the measured value, and 0.65 to 1.1 for eight in ten. About a quarter of those were measured as diffusivities, which we multiplied by our own heat capacities. For 19 oxide and nitride films the median was 0.8 too, but that range was 0.5 to 1.6, and it predicted the changes between one laboratory's films no better than assuming none. In–Zn and In–Ga–Zn oxides read 0.45 to 0.75, and no oxide of Hf or Zr could be checked. Other temperatures are nearly unchecked, and the cold values can be much lower still, as Si₃N₄'s was at 100 K.", "at_300_k_w_per_m_k": 0.7, "along_x_y_and_z_at_300_k_w_per_m_k": [0.627, 0.701, 0.771], "by_temperature_w_per_m_k": {"100 K": 0.373, "150 K": 0.5, "200 K": 0.588, "250 K": 0.652, "300 K": 0.7, "400 K": 0.764, "500 K": 0.804, "600 K": 0.829}}, "dielectric_response": {"method": "Perturbation theory in r²SCAN+rVV10 by our DFT code, on a shifted 2×2×2 mesh, with the ions' part from the harmonic modes at Γ. One soft mode can dominate that part in a cell.", "known_error": "These weren't themselves checked against measurements. In 356 oxide cells both constants were a median 2% above those of a method in VASP, whose static constant erred by about 25% against measured oxides. That one was 1.6 to 1.8 times too high for five of nine films with much La or Zr, and only 0.4 to 0.6 of the four highest measured constants, those of Nb₂O₅, SrTa₂O₆, LaLuO₃ and a bismuth borate.", "electronic_dielectric_constant": 3.23, "static_dielectric_constant": 10.4, "mean_born_charges_e": {"O": -2.07, "Si": 3.46, "Zr": 4.72}}, "run_times": ["r²SCAN+rVV10 relaxation, perturbation theory with a field and Allen–Feldman sums in our DFT code (102 atoms): 548 s on 16 vCPUs (AMD EPYC)."]}